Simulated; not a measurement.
{"formula": "MnGeF6", "space_group": "Fm-3m", "property": "band gap", "method": {"name": "HSE06, without phonons or spin–orbit coupling", "program": "dft", "known_error": "We have no test on such salts of divalent manganese, and in our tests on ten ionic halides without moments, to which it gave 4 to 6 eV, HSE06 was 1.1 to 2.6 eV narrower than the measured band gap."}, "notes": ["Whether the gap is direct is judged in the zone of the magnetic cell, which is twice as large as the crystal's primitive cell and folds its bands.", "Excitations within a partly filled d shell can absorb light far below this gap.", "The remaining notes are on the crystal's structure and ground state.", "r²SCAN+U can choose the wrong magnetic order, or give one to a crystal that really has none."], "caution": "The crystal's structure or ground state is in some doubt; see the notes after the results.", "values": {"band_gap_eV": 4.95, "gap_type": "direct", "least_direct_gap_eV": 4.95, "sizes_of_the_largest_moments_within_atomic_spheres_μB": {"Mn": 4.29}}, "structure": {"cell": {"a": 7.803}, "sites": [["Mn", "4a", 0, 0, 0], ["Ge", "4b", 0.5, 0.5, 0.5], ["F", "24e", 0.2696, 0, 0]], "relaxed_in": "r²SCAN+U (U = 1.7 eV on Mn)", "starting_structure": "a calculated one, made by putting other elements into a structure from the Materials Project or the Crystallography Open Database and relaxing it with the learned potential PET-OMat"}, "ground_state": {"method": "r²SCAN+U", "program": "dft", "energy_above_hull_meV_per_atom": 17, "band_gap_eV": 3.87, "magnetic_order": "antiferromagnetic"}, "notes_on_the_results": {"notes": ["The remaining notes are on the crystal's structure and ground state.", "The crystal lies 17 meV per atom above another structure of this formula, one built by analogy with a form of MnSnF₆, in space group R-3."]}, "run_times": {"this_property": ["HSE06 single point with band energies (16 atoms, 32 k-points, bands at 1 k-point, spin-polarised): 23 s on 16 vCPUs (AMD EPYC)."]}}